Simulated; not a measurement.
{"formula": "Ni3Co3S8", "space_group": "R-3m", "property": "orbital make-up of the electronic states", "method": {"name": "r²SCAN, with Löwdin's projections of the states", "program": "our DFT code", "known_error": "In our tests on 61 crystals, our DFT code and VASP agreed within 0.05 eV on a centre and 1 point on a share nine times in ten, but another choice of orbitals often changes a share by 10 to 60% of itself, and typically moves a centre by 0.1 eV, or by 0.3 for an early metal's d and 0.7 for a metal's p."}, "notes": ["Our DFT code projects the states on free atoms' orbitals, made orthogonal by Löwdin's method, and our own script averages over energy, so counts and shares are approximate.", "A shell's centre is the mean energy of the middle 80% of its filled states, over all its element's atoms, and its marks are the means around their 10% and 90% points. Its count includes its share of the bonds, so a formally empty shell has one too.", "Energies are from the Fermi level, and states are counted down to −12 eV, or −17 for S 3p. A shell may have gaps between its marks, so its centre is a mean and needn't be a level. Weight in a distant band can pull a mark far out, and the centre too.", "Densities of states are of both spins, and are converged to about 5%, except beside narrow peaks and in dips. Those at the Fermi level are averaged over about 0.1 eV, so beside a steep edge they take in its tail.", "The rest of the states lies in shells that aren't named, such as most elements' outer s, or in no orbital, as between the atoms. Most metals' empty p shells aren't projected on, so their neighbours' counts and shares take in part of that weight.", "The remaining notes are on the crystal's structure and ground state.", "Without a U, r²SCAN can turn an insulating sulfide or selenide with moments into a metal, as r²SCAN did GaV₄S₈ in our tests, though most such metals had no gap in HSE06 either.", "r²SCAN can give a metal moments that are too large, or that the real one lacks, and can choose the wrong order."], "caution": "The crystal's structure or ground state is in some doubt; see the notes after the results.", "values": {"filled_shells": {"Ni 3d": {"electrons_per_atom": 8.5, "centre_eV": -2.74, "lower_mark_eV": -4.9, "upper_mark_eV": -1.3}, "Co 3d": {"electrons_per_atom": 7.6, "centre_eV": -2.36, "lower_mark_eV": -4.9, "upper_mark_eV": -0.7}, "S 3p": {"electrons_per_atom": 4.6, "centre_eV": -4.13, "lower_mark_eV": -6.4, "upper_mark_eV": -1.2}}, "states_at_the_fermi_level_per_eV_per_atom": 0.38, "mean_states_per_eV_per_atom_in_ranges_from_the_fermi_level": {"−1.5 to 0 eV": 0.75, "−0.3 to 0 eV": 0.49, "0 to 0.3 eV": 0.32, "0 to 1.5 eV": 0.55}, "shares_at_the_fermi_level_percent": {"S 3p": 45, "Co 3d": 34, "Ni 3d": 16, "the rest": 6}, "states_at_the_fermi_level_per_eV_per_atom_of_its_element": {"Ni 3d": 0.28, "Co 3d": 0.59, "S 3p": 0.29}}, "structure": {"cell": {"a": 6.699, "c": 16.427}, "sites": [["Ni", "9d", 0.5, 0, 0.5], ["Co", "3a", 0, 0, 0], ["Co", "6c", 0, 0, 0.3732], ["S", "6c", 0, 0, 0.2418], ["S", "18h", 0.1536, 0.8464, 0.0847]], "relaxed_in": "r²SCAN", "starting_structure": "a calculated one from the Materials Project"}, "ground_state": {"method": "r²SCAN", "program": "our DFT code", "energy_above_hull_meV_per_atom": 41, "magnetic_order": "ferrimagnetic"}, "notes_on_the_results": {"notes": ["Within 1.5 eV of the Fermi level the density of states, per eV and atom and averaged over about 0.1 eV, is highest (1.26) at −1.25 eV. Within 1.5 eV of the Fermi level it is lowest (0.25) at +0.50 eV.", "The remaining notes are on the crystal's structure and ground state.", "The crystal lies 41 meV per atom above another structure of this formula, one from Alexandria in space group R-3m too but with its atoms arranged differently."]}, "run_times": {"this_property": ["Our DFT code, r²SCAN single point with density of states (14 atoms, 7×7×7 k-mesh, 12×12×12 k-mesh for the density of states, spin-polarised): 57 s on 16 vCPUs (AMD EPYC)."]}}